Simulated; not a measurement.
{"formula": "Li3Mg2UO6", "space_group": "C2/m", "property": "relaxed structure and formation energy", "method": {"name": "r²SCAN+U (U = 1 eV on uranium)", "program": "dft", "known_error": "On oxides and halides of Ce and uranium in our tests, it missed measured formation enthalpies by 0.04 eV per atom on average."}, "notes": ["A learned potential took the relaxation's first steps, and DFT finished it. No distortion of lower symmetry was looked for, except any that an order of spins or orbitals brings, so the crystal may be unstable against one.", "The values with spin–orbit coupling rest on a further run, with no atom moved and the spins started along c. All the others leave it out.", "The hull is built from a list of measured and predicted phases of these elements, in the same method. Most of those were relaxed by a learned potential and then loosely by DFT, which in a few left the potential's cell as it was.", "The energies of the metals with a U, and of O₂, F₂ and Cl₂, each have a shift that is fitted to measured formation enthalpies.", "A label such as Li1 counts that element's sites, in the structure's order.", "The formation energy is relative to bcc Li, hcp Mg, uranium's fitted energy and O₂'s fitted energy.", "Our list of phases has no other structure of this formula, so none was compared.", "The moments on uranium are the spins alone, without the orbital moment, which opposes the spin and is usually as large or larger. The real moments on uranium, and their order, may be quite different, or they may vanish.", "Uranium has no stable isotope, so this crystal is radioactive.", "The formation energy isn't corrected for spin–orbit coupling.", "In our tests on UO₂, CeO₂ and CeF₃, the gap in r²SCAN+U was about 1 to 3 eV too narrow (against the measured gaps in Chen and Kaltsoyannis, J. Phys. Chem. C 126, 11426, 2022; Lukens et al., Chemical Science, 2023; and Itoh et al., Journal of Luminescence, 2009).", "With spin–orbit coupling a gap in r²SCAN+U is usually too narrow, so it needn't be nearer the real one than the gap without.", "r²SCAN+U can choose the wrong magnetic order, or give one to a crystal that really has none."], "caution": "Some of these results are doubtful; see the notes after them.", "values": {"formation_energy_eV_per_atom": -2.845, "energy_above_hull_meV_per_atom": 49, "band_gap_eV": 2.82, "gap_is_direct": false, "least_direct_gap_eV": 2.87, "density_g_per_cm3": 5.41, "volume_Å3_per_atom": 10.33, "magnetic_order": "ferromagnetic", "kind_of_order_is_decided_in_this_method": false, "net_moment_μB_per_formula_unit": 1.0, "band_gap_with_spin_orbit_eV": 2.56, "dimensions_of_bonding": 3, "is_polar": false, "nearest_neighbours_Å": {"Li–O": 2.06, "Mg–O": 2.1, "U–O": 2.11}, "neighbours": {"Li1": "6 O (2 at 2.13 and 4 at 2.29 Å) [LiO₆ octahedron]", "Li2": "6 O (2 at 2.06, 2 at 2.15 and 2 at 2.51 Å) [LiO₆ octahedron, uneven bonds, angles 84 to 105°]", "Mg": "6 O (2 at 2.10, 2 at 2.12 and 2 at 2.13 Å) [MgO₆ octahedron, angles 84 to 95°]", "U": "6 O (2 at 2.11 and 4 at 2.17 Å) [UO₆ octahedron, angles 85 to 95°]", "O1": "1 U at 2.11 Å, 2 Mg at 2.12 Å and 3 Li (1 at 2.13 and 2 at 2.51 Å)", "O2": "3 Li (1 at 2.06, 1 at 2.15 and 1 at 2.29 Å), 2 Mg at 2.10 and 2.13 Å and 1 U at 2.17 Å"}, "shortest_distances_of_other_pairs_Å": {"Li–Li": 2.85, "Li–Mg": 2.88, "Mg–Mg": 3.09, "Mg–U": 3.1, "Li–U": 3.1}, "lowest_mixture_of_other_formulas": [{"formula": "Li3UO4", "space_group": "I4/mmm", "share_of_atoms": 0.667, "formation_energy_eV_per_atom": -2.817, "structure_is_from": "the Materials Project"}, {"formula": "MgO", "space_group": "Fm-3m", "share_of_atoms": 0.333, "formation_energy_eV_per_atom": -3.047, "structure_is_from": "the Materials Project"}], "energy_above_that_mixture_meV_per_atom": 49}, "structure": {"cell": {"a": 5.328, "b": 9.445, "c": 5.166, "beta": 107.52}, "sites": [["Li", "2a", 0, 0, 0], ["Li", "4g", 0, 0.3031, 0], ["Mg", "4h", 0, 0.1673, 0.5], ["U", "2d", 0, 0.5, 0.5], ["O", "4i", 0.2288, 0, 0.726], ["O", "8j", 0.2396, 0.3305, 0.7345]], "relaxed_in": "r²SCAN+U (U = 1 eV on uranium)", "before_relaxation": {"source": "a calculated one from the Alexandria database", "space_group": "C2/m", "cell": {"a": 5.385, "b": 9.478, "c": 5.255, "beta": 108.19}, "sites": [["Li", "2a", 0, 0, 0], ["Li", "4g", 0, 0.3093, 0], ["Mg", "4h", 0, 0.167, 0.5], ["U", "2d", 0, 0.5, 0.5], ["O", "4i", 0.2344, 0, 0.7269], ["O", "8j", 0.2408, 0.3317, 0.7337]]}}, "notes_on_the_results": {"notes": ["The lowest orders that were compared lie within 1 meV per magnetic atom of each other, so in this method the crystal would order only below about 10 K, if at all, unless other pairs of spins couple more strongly.", "Through its 6 O, each Li shares edges with 6 Li, 4 Mg and 2 U, and corners with 4 Mg and 2 U. Through its 6 O, Mg shares edges with 6 Li, 3 Mg and 3 U, and corners with 6 Li. Through its 6 O, U shares edges with 6 Li and 6 Mg, and corners with 6 Li.", "The magnetic order is undecided, since the lowest states are too close to rank with confidence.", "Occupations of the f shells' natural orbitals, out of 1 for each spin, with U = 1 eV on uranium: U, majority 1.00, 0.26, 0.22, 0.21, 0.09 × 2, 0.07 and minority 0.20, 0.17, 0.16, 0.09, 0.08, 0.07, 0.01. These 5f orbitals are found without spin–orbit coupling, which would mix them, so the real states are combinations of them.", "The electrons with a U may settle in several states, and this is the lowest that a search found in this cell.", "The band gap is indirect, from the zone-boundary point k = (0, 1, 0) to Γ. Both edges of the gap belong to the majority spin. The least direct gap within one spin lies at Γ. Here k is in the reciprocal axes of the conventional cell."]}, "run_times": {"relaxation_and_ground_state": ["The learned potential PET-OMat, first guess at the structure, which DFT may not use (12 atoms): 11 s on 4 vCPUs (AMD EPYC).", "r²SCAN+U single point, 11 runs: from 8 s (12 atoms, 80 k-points, light settings) to 29 s (12 atoms, 80 k-points, spin-polarised) on 4 vCPUs (Intel Xeon), summing to 3.1 min.", "r²SCAN+U single point, 4 runs (spin-polarised): from 18 s (24 atoms, 40 k-points, light settings) to 52 s (24 atoms, 144 k-points) on 16 vCPUs (Intel Xeon), summing to 2.3 min.", "r²SCAN+U search for the lowest filling of the orbitals, 2 runs (12 atoms, 3×3×3 k-mesh, spin-polarised, light settings): 9 to 36 s each on 4 vCPUs (Intel Xeon).", "r²SCAN+U relaxation (12 atoms, 80 k-points, spin-polarised, 8 steps): 34 s on 16 vCPUs (Intel Xeon).", "r²SCAN+U single point with band energies, 2 runs (12 atoms, 288 k-points, spin-polarised): 23 s (bands at 26 k-points) and 33 s (bands at 147 k-points) on 16 vCPUs (Intel Xeon).", "r²SCAN+U single point with band energies (12 atoms, 60 k-points, bands at 15 k-points, spin-polarised): 20 s on 4 vCPUs (Intel Xeon).", "r²SCAN+U+SOC single point with band energies, 2 runs (12 atoms, 60 k-points): 29 s (bands at 15 k-points) and 2.4 min (with a search for the band edges over many further k-points) on 16 vCPUs (Intel Xeon).", "Together these used 2.1 vCPU-hours."]}}